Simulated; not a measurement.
{"property": "XPS core-level shifts at a defect", "host": "α-quartz SiO₂", "formula": "SiO2", "space_group": "P3_221", "defect": "F on a site of O next to a vacancy of Si", "symbol": "F_O–v_Si(-1)", "charge": -1, "series": ["Core-level shifts of F in α-quartz SiO₂", "Core-level shifts of the host's atoms around a guest on a site of O next to a vacancy of Si in α-quartz SiO₂"], "method": "Every value is calculated by DFT, and not measured, in the plane-wave PAW program VASP 6.6.1. The cell has 144 sites, on a lattice from r²SCAN in our DFT code, with one mean-value k-point, a cutoff of 410 eV and the PAW files F, O and Si_GW. The start is the lowest state of this charge in an earlier search of many sites, shapes and spins, in r²SCAN and HSE06. Its relaxation is in the meta-GGA r²SCAN, as a closed shell. That state's bonds, charges and core levels are used to choose at most three atoms, within 5.5 Å of the defect. On that structure, r²SCAN, the screened hybrid HSE06 and the GGA PBEsol give each one's binding energy as the difference of two total energies (ΔSCF), without and with a whole core hole. Its electron leaves the cell, the valence electrons relax, and the atoms and the other core electrons are held. The hole has no spin, and there is no spin–orbit coupling. Such an energy holds a constant of the PAW file, so only its shift is given, from a reference in the same supercell. Our own code aligns each cell with the perfect one by its far atoms' core levels, and takes out the potential of a charged defect's images, as Kumagai and Oba's point charges (Phys. Rev. B 89, 195205) in the crystal's calculated static permittivity. Bader charges are from critic2, with the smooth valence density summed in the whole density's basins, so they can differ from all-electron ones. The warm-ups start from neutral atoms' density, which in a charged cell draws a harmless warning from VASP's mixer (BRMIX).", "definitions": "A positive shift is to a higher binding energy. It's that between two peaks of one sample, with one Fermi level, in the limit of few defects. A defect that moves the Fermi level also moves all the peaks together, which isn't counted. A charged defect's own potential is counted, with no screening by free carriers or by a nearby defect of the other sign. The initial-state part is from the Kohn–Sham core level in the ground state, and the screening part is the rest, which is negative where the electrons screen the hole better than at the reference. The final state is the one that an SCF with a closed shell reached, and there are no satellites, widths or intensities. Few atoms lie beside a dilute defect, so a shift doesn't show that its peak could be seen. A small v is a vacancy.", "lab_check": "This method missed its lab check, whose mark was a mean miss of 25%. On 36 shifts of a host's atom with one or two known bonds changed, r²SCAN's mean miss was 0.63 eV, or 56% of the measured shifts' mean size (59% in HSE06 and 52% in PBEsol). Of the 34 that were measured at 0.3 eV or more, it gave 33 the right sign and 1 almost no shift, but it gave the smaller shift of Si–H in silicon the wrong sign. All are lines of O, C, Si, Ge or As, so no metal's line was checked, and none was measured at a lone defect in a bulk crystal. They are of the same bond at a surface, at an interface or in a film, where its strain, screening and charge differ. Our shift was too large in 13 of the 14 where our defect was charged (mostly O–H), and too small in 15 of the 22 where it was neutral. On 6 shifts between two forms of a guest, mostly in heavily doped or implanted samples, r²SCAN's mean miss was 2.55 eV (89%), with every sign right. Most of that miss is from two shifts in SiO₂ between forms of opposite charge, which it made about 2.5 times too large.", "known_error": "In our tests in r²SCAN, a cell about twice as large moved 35 shifts at 16 charged defects by a mean 0.02 eV (1.5% of their mean size) and at most 0.08, and 12 shifts at 6 neutral ones by a mean 0.04 eV (6%) and at most 0.15, at a deep defect in silicon. A cutoff of 600 eV with harder PAW files for the light elements moved 20 shifts by a mean 0.01 eV (0.7%). Like atoms' core levels in the perfect cells differ by up to 0.04 eV, and mostly by under 0.01, so a shift of under 0.1 eV means little. Searching 61 defects again, with three times the random moves, found a lower state at 7 of their 183 stable charges (4%).", "notes": ["In our tests on a few gas molecules, the frozen core of this PAW file for Si made Si 2p shifts about 10% larger than all-electron ΔSCF's in PySCF with bonds to F or Cl, and about 20% with bonds to O."], "lines": [{"line": "F 1s", "atom": "F2", "which": "the defect's own F", "neighbours_in_r²SCAN": "1 Si at 1.58 Å", "Bader_charge_in_r²SCAN_e": -0.84, "against": "the line of F_O(+1) in the same crystal", "shift_eV": {"r²SCAN": -4.59, "HSE06": -4.59, "PBEsol": -4.44}, "agreement_between_methods": "The three methods agree on the sign. They span 0.15 eV, or 3% of their mean size.", "parts_in_r²SCAN_eV": {"initial_state": -4.86, "screening": 0.27}, "alignment_and_images_included_in_r²SCAN_eV": -1.51, "reference_sites_in_r²SCAN": [{"neighbours": "2 Si at 1.74 to 1.77 Å", "Bader_charge_e": -0.88}]}, {"line": "O 1s", "atom": "O3", "which": "the O whose bonds the defect changes most, or one of several such, which is on or near a site of its own, 1.2 Å from the nearest part of the defect", "neighbours_in_r²SCAN": "1 O at 1.48 Å and 1 Si at 1.69 Å", "Bader_charge_in_r²SCAN_e": -0.76, "against": "the line of O in the perfect crystal", "no_value": {"r²SCAN": "With the core hole, the electrons didn't pass our tests of convergence."}}, {"line": "Si 2p", "atom": "Si7", "which": "the Si whose bonds the defect changes most, or one of several such, which is on or near a site of its own, 1.8 Å from the nearest part of the defect", "neighbours_in_r²SCAN": "5 O at 1.67 to 1.83 Å and 1 Si at 2.50 Å", "Bader_charge_in_r²SCAN_e": 3.22, "against": "the line of Si in the perfect crystal", "shift_eV": {"r²SCAN": -1.37, "HSE06": -1.37, "PBEsol": -1.36}, "agreement_between_methods": "The three methods agree on the sign. They span 0.01 eV, or 1% of their mean size.", "parts_in_r²SCAN_eV": {"initial_state": -1.07, "screening": -0.3}, "alignment_and_images_included_in_r²SCAN_eV": -0.75, "reference_sites_in_r²SCAN": [{"neighbours": "4 O at 1.61 to 1.62 Å", "Bader_charge_e": 3.23}]}], "structure_in_r²SCAN": {"shape": "One O lies between the sites, with 2 Si at 1.61 to 1.83 Å. One F lies 0.35 Å from a 2-fold site of O, with 1 Si at 1.58 Å. A 2-fold site of O is empty, 1.42 Å from the O and 2.98 Å from the F. A 4-fold site of Si is empty, 2.86 Å from the O and 1.97 Å from the F. The two empty sites are 1.61 Å apart. Those two atoms are 3.63 Å apart. Of the host's other atoms, these have drawn together: O–O from 2.65 to 1.48 Å and Si–Si from 3.06 to 2.50 Å.", "largest_force_eV_per_Å": 0.02, "triplet_above_the_closed_shell_at_this_structure_and_k_point_eV": 3.39, "nearest_and_most_shifted_atoms": {"columns": "atom, x, y and z (Å from the defect's middle), Bader charge (e), and initial-state shift (eV; F 1s, O 1s and Si 2p) from its own site in the perfect crystal, or for one of the defect's own atoms from its reference", "rows": ["O1 -0.590 -1.695 0.450 -1.59 -2.42", "F2 -0.417 1.470 -1.310 -0.84 -4.86", "O3 1.307 1.758 0.627 -0.76 +0.89", "Si4 -1.865 1.049 -1.777 +3.24 -0.50", "Si5 -1.055 -1.484 1.978 +3.19 -1.63", "O6 2.422 0.943 0.083 -0.84 +0.90", "Si7 -1.626 -3.191 0.247 +3.22 -1.07", "O8 -2.137 -2.702 1.846 -1.60 -1.98", "O9 -0.358 -3.884 -0.628 -1.60 -1.74", "O10 -2.535 2.338 -2.467 -1.62 -0.52", "O11 -1.640 -0.029 2.418 -1.62 -0.74", "O12 -1.724 -0.128 -2.855 -1.61 -0.62", "O13 -2.745 0.607 -0.510 -1.61 -0.60", "O14 -2.693 -2.654 -0.915 -1.61 -1.38", "O15 0.050 -1.808 3.153 -1.62 -0.85", "Si16 3.114 1.128 -1.444 +3.21 -0.13", "Si17 0.682 -3.249 -1.667 +3.22 -1.07", "O18 -2.298 -4.748 0.565 -1.60 -1.85"]}, "references": {"F_O(+1)": "One F lies on a 2-fold site of O, with 2 Si at 1.74 to 1.77 Å."}, "primitive_cell_Å": ["4.9192 0.0000 0.0000", "-2.4596 4.2602 0.0000", "0.0000 0.0000 5.4160"], "supercell_matrix": [[-2, 1, 0], [-2, -3, 0], [2, 1, 2]], "nearest_image_Å": 13}, "run_times": ["r²SCAN relaxation in VASP, with core levels and a triplet's single point, 2 runs (143 to 144 atoms): 1,254 to 1,418 s each on 16 vCPUs (AMD EPYC).", "r²SCAN relaxation of the perfect cell in VASP, with core levels and Bader charges (144 atoms): 271 s on 16 vCPUs (Intel Xeon).", "r²SCAN single point in VASP, and its Bader charges in critic2, 3 runs (143 to 144 atoms): 191 to 269 s each on 16 vCPUs (AMD EPYC).", "r²SCAN single points without a core hole and with each, in VASP, from a semilocal warm-up, 4 runs (143 to 144 atoms): 193 to 3,125 s each on 16 vCPUs (AMD EPYC, Intel Xeon).", "HSE06 single point without a core hole, in VASP, from a semilocal warm-up, 3 runs (143 to 144 atoms): 603 to 721 s each on 16 vCPUs (AMD EPYC).", "HSE06 single point with a core hole, in VASP, from a semilocal warm-up, 5 runs (143 to 144 atoms): 731 to 1,044 s each on 16 vCPUs (AMD EPYC).", "PBEsol single points without a core hole and with each, in VASP, from a semilocal warm-up, 4 runs (143 to 144 atoms): 118 to 1,156 s each on 16 vCPUs (AMD EPYC).", "PBEsol single point without a core hole, in VASP, from a semilocal warm-up (144 atoms): 74 s on 16 vCPUs (Intel Xeon)."]}